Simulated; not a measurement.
{"formula": "MnB4O7", "space_group": "Cmcm", "property": "phonon spectrum", "method": {"name": "harmonic phonons by finite displacements in r²SCAN+U", "program": "The DFT code for the forces and phonopy 4.13 for the interpolation, with our own scripts for the force constants and sums", "known_error": "In our tests of r²SCAN on magnetic insulators, mostly with a U, the highest optical frequency at Γ, without any longitudinal shift, was typically 1% from the measured one and at worst 35% (17 crystals), and the entropy, which lacks the spins' part, up to 22% too low (4)."}, "notes": ["The force constants are from frozen waves at 9 distinct wavevectors, on a superlattice that is at least 12 Å across.", "Its magnetic state has less symmetry than its space group, as has any distortion that comes with it, which can split modes, and where it makes two kinds of one named point, the softer is listed.", "The LO–TO splitting is from Born charges and ε∞ found by perturbation theory with PBEsol+U, on the crystal as relaxed in PBEsol+U, with a U of 3.9 eV on Mn, so the longitudinal modes and the highest frequency are less sure than the rest.", "The optical frequencies at Γ are without the shift of the longitudinal modes.", "The sums over the modes are given whether or not the crystal survives to each temperature, and leave out anharmonicity, thermal expansion and the spins' part.", "An instability between the calculated wavevectors could be missed, as could a weak one to a uniform strain.", "The Debye temperature is that of a Debye spectrum with the same mean frequency, and can lie far from the usual one, which rests on the sound waves.", "The dispersion's lines are in the reciprocal axes of the conventional cell, and run from Γ up to the wave that doubles the primitive cell. A point with * is interpolated, which is least sure for the lowest branches, and can make a real mode imaginary. At ζ = 0 the longitudinal modes have their shift for that direction. The moments make some equivalent directions unlike. Each line is only one of those, and its indices don't say which.", "Wavevectors q are in the reciprocal axes of the conventional cell.", "The remaining notes are on the crystal's structure and ground state.", "A real form can lie above another if it is made at high pressure or temperature. DFT can also misrank two forms, as r²SCAN puts rutile above anatase, and hcp Co above bcc.", "In our tests on oxides of divalent Mn or Ni, the gap in r²SCAN with a U was mostly too narrow, by up to 1.8 eV.", "r²SCAN+U can choose the wrong magnetic order, or give one to a crystal that really has none."], "values": {"has_imaginary_modes": false, "highest_frequency_cm-1": 1343, "optical_frequencies_at_gamma_cm-1": [165, 172, 184, 200, 205, 214, 237, 260, 270, 307, 314, 317, 344, 367, 374, 388, 438, 442, 447, 452, 462, 467, 498, 524, 528, 539, 541, 547, 554, 556, 605, 617, 622, 625, 640, 650, 654, 683, 693, 694, 705, 722, 730, 739, 748, 773, 781, 792, 867, 886, 905, 934, 967, 978, 1028, 1037, 1040, 1041, 1062, 1064, 1084, 1090, 1151, 1154, 1164, 1178, 1182, 1190, 1195], "highest_longitudinal_frequency_at_gamma_cm-1": 1343, "frequencies_at_zone_boundary_cm-1": {"q = (1, 0, 0)": [136, 152, 165, 170, 179, 183, 185, 211, 222, 244, 250, 274, 288, 301, 301, 345, 350, 370, 395, 426, 427, 436, 452, 491, 500, 505, 513, 530, 532, 534, 560, 562, 584, 590, 595, 598, 606, 623, 630, 653, 661, 663, 681, 697, 704, 745, 764, 786, 819, 841, 844, 877, 907, 962, 973, 983, 983, 993, 1020, 1024, 1036, 1042, 1086, 1108, 1115, 1135, 1143, 1170, 1174, 1180, 1218, 1293], "q = (1/2, 1/2, 0)": [139, 141, 144, 159, 179, 183, 200, 233, 236, 237, 238, 285, 286, 308, 317, 336, 336, 341, 380, 408, 428, 440, 464, 466, 487, 514, 514, 517, 529, 542, 560, 571, 579, 587, 594, 615, 619, 624, 651, 675, 677, 683, 712, 713, 715, 734, 764, 787, 796, 816, 818, 856, 905, 934, 937, 956, 988, 1012, 1023, 1036, 1037, 1043, 1104, 1113, 1117, 1122, 1131, 1138, 1179, 1186, 1254, 1319], "q = (0, 0, 1/2)": [156, 157, 175, 175, 205, 205, 210, 210, 236, 236, 253, 253, 258, 258, 362, 362, 405, 405, 419, 419, 433, 433, 445, 445, 480, 480, 502, 502, 549, 549, 594, 594, 609, 609, 617, 617, 631, 631, 655, 655, 706, 706, 715, 715, 732, 732, 773, 773, 794, 794, 839, 839, 859, 859, 931, 931, 975, 975, 1008, 1008, 1082, 1082, 1119, 1119, 1122, 1122, 1138, 1138, 1190, 1190, 1257, 1257], "q = (1/2, 1/2, 1/2)": [164, 164, 167, 167, 196, 196, 217, 218, 242, 243, 254, 254, 314, 314, 335, 335, 374, 374, 409, 409, 448, 448, 462, 462, 484, 484, 507, 507, 537, 537, 584, 584, 604, 604, 623, 623, 630, 630, 655, 655, 669, 669, 712, 712, 748, 748, 756, 756, 804, 804, 847, 847, 906, 906, 940, 940, 970, 970, 1010, 1010, 1053, 1053, 1098, 1098, 1110, 1110, 1126, 1126, 1217, 1217, 1272, 1272], "q = (1, 0, 1/2)": [165, 165, 167, 167, 192, 193, 225, 225, 225, 226, 290, 291, 315, 315, 358, 358, 373, 373, 413, 413, 418, 418, 470, 470, 473, 473, 504, 504, 542, 542, 580, 580, 608, 608, 616, 616, 626, 626, 652, 652, 656, 656, 683, 683, 747, 747, 809, 809, 826, 826, 843, 843, 892, 892, 944, 944, 991, 991, 1004, 1004, 1004, 1004, 1084, 1084, 1134, 1134, 1195, 1195, 1217, 1217, 1228, 1228]}, "dispersion_cm-1": {"(ζ, 0, 0)": {"ζ = 0": [0, 0, 0, 165, 172, 184, 200, 205, 214, 260, 267, 270, 307, 314, 317, 344, 367, 374, 388, 438, 442, 451, 452, 462, 467, 498, 524, 528, 539, 541, 547, 554, 556, 605, 617, 622, 625, 640, 650, 683, 691, 693, 694, 705, 723, 730, 739, 748, 773, 781, 810, 886, 905, 934, 967, 978, 1028, 1037, 1039, 1040, 1041, 1064, 1066, 1084, 1090, 1151, 1154, 1164, 1178, 1182, 1190, 1254], "ζ = 1/2*": [81, 90, 151, 169, 175, 186, 191, 192, 225, 259, 261, 270, 285, 291, 331, 338, 348, 364, 410, 419, 434, 450, 465, 478, 495, 501, 510, 512, 526, 544, 566, 572, 574, 581, 594, 601, 633, 634, 638, 655, 675, 681, 688, 695, 699, 747, 774, 781, 792, 798, 821, 886, 919, 930, 975, 977, 995, 1023, 1028, 1040, 1041, 1042, 1087, 1097, 1098, 1139, 1157, 1162, 1168, 1186, 1206, 1278], "ζ = 1": [136, 152, 165, 170, 179, 183, 185, 211, 222, 244, 250, 274, 288, 301, 301, 345, 350, 370, 395, 426, 427, 436, 452, 491, 500, 505, 513, 530, 532, 534, 560, 562, 584, 590, 595, 598, 606, 623, 630, 653, 661, 663, 681, 697, 704, 745, 764, 786, 819, 841, 844, 877, 907, 962, 973, 983, 983, 993, 1020, 1024, 1036, 1042, 1086, 1108, 1115, 1135, 1143, 1170, 1174, 1180, 1218, 1293]}, "(0, ζ, 0)": {"ζ = 0": [0, 0, 0, 165, 172, 184, 205, 214, 220, 237, 260, 270, 307, 314, 317, 344, 367, 375, 388, 438, 442, 447, 452, 462, 467, 498, 524, 530, 539, 541, 547, 554, 556, 605, 617, 625, 627, 640, 650, 654, 693, 694, 705, 718, 722, 730, 748, 754, 773, 792, 843, 867, 886, 905, 934, 967, 978, 1028, 1037, 1040, 1047, 1062, 1064, 1088, 1090, 1151, 1164, 1178, 1182, 1190, 1195, 1343], "ζ = 1/2*": [125, 132, 163, 172, 175, 178, 199, 220, 229, 243, 250, 284, 290, 309, 323, 328, 334, 344, 390, 404, 413, 452, 452, 453, 499, 513, 514, 516, 548, 549, 565, 565, 582, 588, 595, 605, 609, 628, 660, 672, 676, 686, 687, 711, 715, 737, 758, 787, 799, 818, 842, 866, 888, 927, 934, 956, 990, 1017, 1026, 1036, 1043, 1047, 1079, 1098, 1113, 1123, 1132, 1176, 1178, 1188, 1234, 1329], "ζ = 1": [136, 152, 165, 170, 179, 183, 185, 211, 222, 244, 250, 274, 288, 301, 301, 345, 350, 370, 395, 426, 427, 436, 452, 491, 500, 505, 513, 530, 532, 534, 560, 562, 584, 590, 595, 598, 606, 623, 630, 653, 661, 663, 681, 697, 704, 745, 764, 786, 819, 841, 844, 877, 907, 962, 973, 983, 983, 993, 1020, 1024, 1036, 1042, 1086, 1108, 1115, 1135, 1143, 1170, 1174, 1180, 1218, 1293]}, "(0, 0, ζ)": {"ζ = 0": [0, 0, 0, 165, 172, 184, 200, 214, 237, 241, 260, 274, 307, 314, 317, 344, 367, 374, 388, 438, 442, 447, 452, 462, 467, 498, 524, 528, 541, 547, 554, 555, 556, 617, 622, 625, 637, 640, 650, 654, 683, 694, 705, 722, 730, 739, 748, 773, 781, 783, 792, 867, 886, 905, 934, 967, 978, 1028, 1040, 1041, 1042, 1062, 1064, 1084, 1151, 1154, 1164, 1178, 1182, 1190, 1195, 1262], "ζ = 1/4": [96, 98, 149, 173, 180, 186, 208, 211, 246, 246, 248, 265, 283, 288, 307, 378, 386, 387, 411, 429, 429, 443, 443, 459, 480, 488, 515, 517, 530, 533, 576, 590, 595, 611, 615, 619, 626, 647, 649, 666, 687, 698, 708, 725, 726, 736, 764, 764, 787, 800, 803, 853, 869, 909, 925, 939, 970, 1005, 1018, 1042, 1058, 1067, 1083, 1089, 1142, 1149, 1157, 1166, 1184, 1188, 1220, 1275], "ζ = 1/2": [156, 157, 175, 175, 205, 205, 210, 210, 236, 236, 253, 253, 258, 258, 362, 362, 405, 405, 419, 419, 433, 433, 445, 445, 480, 480, 502, 502, 549, 549, 594, 594, 609, 609, 617, 617, 631, 631, 655, 655, 706, 706, 715, 715, 732, 732, 773, 773, 794, 794, 839, 839, 859, 859, 931, 931, 975, 975, 1008, 1008, 1082, 1082, 1119, 1119, 1122, 1122, 1138, 1138, 1190, 1190, 1257, 1257]}}, "density_of_states": {"bin_width_cm-1": 100, "percent_of_modes": [0, 8, 10, 7, 11, 11, 12, 8, 6, 7, 8, 8, 4, 0]}, "mean_frequency_cm-1": 650, "mean_frequency_by_element_cm-1": {"Mn": 205, "B": 835, "O": 607}, "debye_temperature_of_the_mean_frequency_K": 1246, "widest_gap_cm-1": 0, "zero_point_energy_meV_per_atom": 120.8, "vibrational_free_energy_meV_per_atom": {"50 K": 121, "100 K": 120, "200 K": 117, "298 K": 110, "600 K": 63, "1000 K": -46}, "vibrational_entropy_J_per_K_mol_atoms": {"50 K": 0.2, "100 K": 1.3, "200 K": 4.9, "298 K": 9.0, "600 K": 20.6, "1000 K": 31.6}, "isochoric_heat_capacity_J_per_K_mol_atoms": {"50 K": 0.6, "100 K": 2.9, "200 K": 8.1, "298 K": 12.6, "600 K": 20.0, "1000 K": 22.9}, "isochoric_specific_heat_at_298_K_J_per_g_K": 0.721, "mean_on_site_force_constant_N_per_m": {"Mn": 167, "B": 500, "O": 420}, "rms_displacement_along_one_axis_at_298_K_Å": {"Mn": 0.067, "B": 0.059, "O": 0.061}, "rms_displacement_along_one_axis_at_0_K_Å": {"Mn": 0.041, "B": 0.049, "O": 0.048}, "rms_displacement_by_axis_at_298_K_Å": {"Mn": {"a": 0.067, "b": 0.07, "c": 0.063}, "B": {"a": 0.059, "b": 0.058, "c": 0.058}, "O": {"a": 0.062, "b": 0.061, "c": 0.06}}}, "structure": {"cell": {"a": 10.888, "b": 6.65, "c": 5.191}, "sites": [["Mn", "4c", 0, 0.2223, 0.25], ["B", "8e", 0.293, 0, 0], ["B", "8g", 0.1194, 0.7966, 0.25], ["O", "4c", 0, 0.9015, 0.25], ["O", "8g", 0.2156, 0.9737, 0.25], ["O", "16h", 0.1331, 0.3223, 0.5234]], "relaxed_in": "r²SCAN+U (U = 1.7 eV on Mn)", "starting_structure": "a calculated one from the Materials Project"}, "ground_state": {"method": "r²SCAN+U", "program": "dft", "energy_above_hull_meV_per_atom": 31, "magnetic_order": "antiferromagnetic"}, "notes_on_the_results": {"notes": ["The zone's boundary is listed only where a wave doubles the cell. The softest mode there has 63% of its kinetic energy on O, 21% on B and 17% on Mn.", "The spectrum has no gap wider than 6 cm⁻¹.", "The forces are those of its calculated antiferromagnetic order at 0 K.", "The remaining notes are on the crystal's structure and ground state.", "The crystal lies 31 meV per atom above another structure of this formula, one from the Materials Project in space group Pbca."]}, "run_times": {"this_property": ["r²SCAN+U single point, 99 runs (spin-polarised): from 12 s (48 atoms, 32 k-points) to 42 s (96 atoms, 16 k-points) on 16 vCPUs (AMD EPYC), summing to 43 min.", "r²SCAN+U single point, 147 runs (96 atoms, 16 k-points, spin-polarised): 18 to 62 s each on 16 vCPUs (AMD EPYC), summing to 1.7 h.", "PBEsol+U single point, 2 runs (48 atoms, spin-polarised): 9 s (32 k-points) and 22 s (108 k-points) on 16 vCPUs (AMD EPYC).", "PBEsol+U relaxation (48 atoms, 32 k-points, spin-polarised, 5 steps): 17 s on 16 vCPUs (AMD EPYC).", "PBEsol+U single point with band energies, 2 runs (48 atoms, 108 k-points, spin-polarised): 35 s (bands at 30 k-points) and 43 s (bands at 45 k-points) on 16 vCPUs (AMD EPYC).", "PBEsol+U DFPT permittivity and Born charges with their ground state (48 atoms, 30 k-points, spin-polarised): 8.2 min on 16 vCPUs (AMD EPYC).", "phonopy, phonon spectrum and thermal properties from given force constants (24 atoms): 9 s on 4 vCPUs (AMD EPYC).", "phonopy, phonon density of states from given force constants (24 atoms): 5 s on 4 vCPUs (AMD EPYC).", "phonopy, phonon dispersion from given force constants (24 atoms): 2 s on 4 vCPUs (AMD EPYC).", "Together these used 41 vCPU-hours."]}}